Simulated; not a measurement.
{"formula": "SnO2", "space_group": "P4_2/mnm", "property": "point defect", "of": {"defect": "Co on Sn's site"}, "method": {"name": "DD-RSH-CAM supercell at one k-point, with the atoms relaxed from where r²SCAN left them after a search in PBEsol, and corrected for its size, with r²SCAN's changes of energy in a larger supercell of 144 atoms", "program": "VASP 6.6.1, with our DFT code for the band gap and the permittivities, and pydefect 0.10.1 for the correction", "known_error": "Only four levels of V to Ni in semiconductors were checked, which were 0.5 eV from measured ones on average and up to 1.2; those tests had no larger supercell and no relaxation in the hybrid. This method failed a later check on 3d metals on a host atom's site, though it would have passed without the cases in Ge. It missed 4 of 13 measured levels, and we allowed at most a fifth. With each missed one put at a band edge, it was off by 27% of the gap on average, and a guess of mid-gap by 28%. That leaves out 32 more, which it hadn't settled or hadn't been run for. Of the 8 in hosts other than Ge it missed 1, and was off by 19%, against that guess's 23%."}, "notes": ["Charges from +3 to −3 were calculated, in a supercell of 72 atoms whose images lie 9.5 Å apart. There, at one mean-value k-point, away from Γ, VASP relaxed 40 defect structures with PBEsol, and then, with r²SCAN, the best at each charge that the defect held. A relaxation stops, often at its first step in the second functional, once it is predicted to gain under 4 meV more in the first or 8 meV in the second, and that gain is counted. One that runs out of steps may have up to 50 meV left. The size correction (after Kumagai and Oba) uses a static permittivity of 9.6 to 11.9 by axis.", "The remaining notes are on the crystal's structure and ground state.", "The gap of an oxide of Zn, Cd, In or tetravalent Sn in r²SCAN is often half the real one."], "caution": "Some of these results are doubtful; see the notes after them.", "structure": {"cell": {"a": 4.76, "c": 3.201}, "sites": [["Sn", "2a", 0, 0, 0], ["O", "4f", 0.3059, 0.3059, 0]], "relaxed_in": "r²SCAN", "starting_structure": "a measured one from the Crystallography Open Database"}, "values": {"stable_charges": null, "transition_levels": null}, "ground_state": {"method": "r²SCAN", "program": "our DFT code", "energy_above_hull_meV_per_atom": 0, "magnetic_order": "none"}, "notes_on_the_results": {"notes": ["VASP then relaxed the perfect cell and eight of the defect's structures in DD-RSH-CAM, on the same lattice. The perfect cell's atoms moved by up to 0.01 Å, which gained 0.01 eV, and the defect's structures were given the same moves beforehand. The valence-band top is the perfect cell's highest level, moved by r²SCAN's step from its k-point to the true top. The gap of 4.15 eV is DD-RSH-CAM's by our DFT code on r²SCAN's structure, plus the 0.01 eV by which relaxing widened it at the cell's k-point. These values leave out spin–orbit coupling, which hardly changes the ground state's gap. DD-RSH-CAM's share of exact exchange falls from 100% at short range to 24% at long range, which is the inverse of the crystal's electronic permittivity, and is half way between at 0.3 Å.", "With r²SCAN, VASP also relaxed the states that are stable or nearly so in a larger supercell, of 144 atoms whose images lie 13.5 Å apart, and corrected them likewise. That changed their energies by +0.03 eV at +1, −0.02 eV at 0 and +0.01 eV at −1. DD-RSH-CAM wasn't run in that cell, and its energies at those charges are given the same changes.", "Its levels in DD-RSH-CAM aren't settled, since not every run finished soundly.", "Counting from the valence-band top, the study from r²SCAN's energies, in HSE06's gap of 2.8 eV, has (+1/0) at 0.79 eV; (0/−1) at 1.99 eV. That puts (+1/0) 2.05 eV and (0/−1) 0.85 eV below HSE06's conduction-band bottom.", "These further numbers aren't settled. By DD-RSH-CAM's own states, at +3, +2, 0, −1 and −2, (+3/−1) lies 1.30 eV above the valence-band top, and (−1/−2) lies 0.56 eV below the conduction-band bottom.", "This defect has settled charges or levels only in r²SCAN, so no other functional confirms them.", "Across a series of dopants on Sn's site in this crystal, r²SCAN, HSE06 and DD-RSH-CAM only partly agree on the trend of the levels that all three give as values. Among 12 dopants, 15 pairs of those levels have the same charges and lie at least 5% of the gap apart in some functional, and all three put 10 of these pairs in the same order. That leaves out any level that one of them doesn't settle, on which they may agree less. On whether a dopant can turn positive, negative, both or neither anywhere in the gap, they agree for 8 of the 12 whose stable charges all three give."]}, "run_times": {"this_property": ["Our DFT code, r²SCAN DFPT permittivity and Born charges with their ground state (6 atoms, 192 k-points, further k-points of its own for the field's response): 23 s on 4 vCPUs (Intel Xeon 6975P-C).", "Our DFT code, RPA@r²SCAN dielectric matrix at one q-point with its ground state (6 atoms, 8 k-points, 651 empty bands, 150 eV screening cutoff): 4 s on 4 vCPUs (AMD EPYC).", "Our DFT code, DD-RSH-CAM single point (6 atoms, 175 k-points): 8 s on 16 vCPUs (AMD EPYC).", "Our DFT code, r²SCAN single point (6 atoms, 175 k-points): 2 s on 4 vCPUs (AMD EPYC).", "Our DFT code, HSE06 single point (6 atoms, 175 k-points): 9 s on 16 vCPUs (AMD EPYC).", "Our DFT code, r²SCAN single point with band energies (6 atoms, 250 k-points, bands at 4 k-points): 5 s on 4 vCPUs (AMD EPYC).", "Our DFT code, r²SCAN DFPT Γ-point phonons, permittivity and Born charges with their ground state (6 atoms, 192 k-points, further k-points of its own for the field's response): 4 s on one H100 GPU.", "pydefect, finite-size charge corrections, 53 runs: 2 to 3 s each on 4 vCPUs (AMD EPYC), summing to 2.2 min.", "Its runs, timed or not, include those on the perfect crystal, and the semilocal search for the defect's structures."]}}